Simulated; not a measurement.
{"formula": "Rb4La3USe8", "space_group": "R-3m", "property": "effective masses", "method": {"name": "r²SCAN+rVV10 without spin–orbit coupling or phonons, as the bare bands' conductivity masses, averaged over each edge's carriers at 300 K", "program": "The DFT code and BoltzTraP2 26.3.1", "known_error": "We have no test on magnets or on bands as narrow as its holes', whose masses depend strongly on the functional, and whose real carriers often hop as small polarons."}, "notes": ["A carrier's mass is the harmonic mean over directions.", "The distance to the next band is the least at one k-point, among the states within 0.1 eV of the edge.", "The masses are averaged over magnetic domains.", "The moments are held in their order, which a real crystal may have lost at 300 K. Another order, even of nearly the same energy, can halve or double a heavy mass.", "Values are capped at 50 mₑ. A heavier mass is only rough, and the interpolation's noise can make it far too light.", "The calculated cell is nearly 8 copies of a smaller one. That folds the bands, so the next band can be the same one, brought from another wavevector.", "In reality an actinide's 5f bands are much changed by spin–orbit coupling and by correlation, which are left out, so the figures for any edge that is made of them are only a rough guide.", "The remaining notes are on the crystal's structure and ground state.", "A partly filled 5f shell has several states in r²SCAN, and a calculation can end in one that is up to 0.1 eV per atom above the lowest, with another gap and another ranking of the magnetic orders.", "The ground state's moments on uranium are the spins alone, without the orbital moments that spin–orbit coupling brings. The real moments on uranium, and their order, may be quite different, or they may vanish.", "r²SCAN puts the filled 5f levels of uranium too high and the empty ones too low, so the real gap may be much wider than r²SCAN's.", "r²SCAN+rVV10 can choose the wrong magnetic order, or give one to a crystal that really has none."], "caution": "Some of these results are doubtful; see the notes after them.", "structure": {"cell": {"a": 8.822, "c": 23.681}, "sites": [["Rb", "3a", 0, 0, 0], ["Rb", "9e", 0.5, 0, 0], ["La", "9d", 0.5, 0, 0.5], ["U", "3b", 0, 0, 0.5], ["Se", "6c", 0, 0, 0.2353], ["Se", "18h", 0.1642, 0.8358, 0.568]], "relaxed_in": "r²SCAN+rVV10", "starting_structure": "a calculated one from the Alexandria database"}, "values": {"electron_mass_mₑ": 0.7, "electron_masses_by_direction_mₑ": {"in the ab plane": 0.67, "along c": 0.77}, "electron_density_of_states_mass_mₑ": 1.0, "effective_density_of_conduction_states_at_300_K_per_cm3": 2.5e+19, "distance_to_the_next_conduction_band_of_its_spin_eV": 0.01, "hole_mass_mₑ": "over 50", "hole_masses_by_direction_mₑ": {"in the ab plane": "over 50", "along c": "over 50"}, "hole_density_of_states_mass_mₑ": 20, "effective_density_of_valence_states_at_300_K_per_cm3": 2.3e+21, "distance_to_the_next_valence_band_of_its_spin_eV": 0.0}, "ground_state": {"method": "r²SCAN+rVV10", "program": "dft", "energy_above_hull_meV_per_atom": 1, "magnetic_order": "antiferromagnetic", "kind_of_order_is_decided_in_this_method": false}, "notes_on_the_results": {"notes": ["Holes: 50 mₑ in the ab plane and 570 along c, with a harmonic mean of 72. Their density-of-states mass, with all bands and valleys, is 20.4 mₑ. At the edge's own wavevector, the next band of its spin lies 0.02 eV lower. Among the states within 0.1 eV of the edge, that vertical distance falls to zero.", "The gap of these bands, 0.45 eV, is well under HSE06's, 1.31, so their edges may be other states than the real ones, or have other shapes.", "The remaining notes are on the crystal's structure and ground state.", "The magnetic order is undecided, since the orders that were compared may have ended in different structures or states.", "The ground state's band edges weren't searched for again with spin–orbit coupling, so its gap with that may be too wide."]}, "run_times": {"this_property": ["r²SCAN+rVV10 single point with band energies, 7 runs (32 atoms, 64 k-points, spin-polarised): from 23 min (bands at 1 k-point) to 51 min (bands at 320 k-points) on 32 vCPUs (Intel Xeon), summing to 4.1 h.", "BoltzTraP2, band interpolation and Boltzmann transport (32 atoms, 18 bands, 566 irreducible k-points): 11 s on 4 vCPUs (Intel Xeon).", "Together these used 132 vCPU-hours."]}}